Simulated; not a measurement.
{"formula": "La2ScPd4Sn3", "space_group": "P-4m2", "property": "optical response and colour of a metal", "method": {"name": "r²SCAN", "program": "dft", "known_error": "In our tests on 21 metals, its reflectance near 633 nm missed the measured one by 4 percentage points in the median, but by 19 to 28 in copper, TiN and AuAl₂, and in an earlier test by 38 in VN."}, "notes": ["The spectrum is that of independent particles, without local fields or spin–orbit coupling. The free electrons' damping isn't calculated, but taken as 0.1 eV. The transitions between bands are smeared by 0.1 eV, and their lifetimes, which would smooth peaks and dips, are left out.", "A reflectance is a flat surface's at normal incidence, and the colour is that of its mirror reflection in daylight. They and ε are means over polarisations. The film is free-standing and has that mean ε, and the sunlight is AM1.5G. The sphere is far smaller than the wavelength, and a value for a range is a mean over photon energy.", "r²SCAN misplaces the f levels of La, so the transitions from or to them are unreliable.", "The lowest plasmon is taken as the first energy at which ε₁ rises through zero with an ε₂ under 2, or under 5 if that zero is sharp. The strongest peak of energy loss can lie far higher. Over 8 eV ε₁ often grazes zero, so the plasmon can be many eV wide, and another zero could have counted. Its energy hasn't been tested against measurement."], "values": {"unscreened_plasma_energy_of_free_electrons_eV": 3.01, "least_unscreened_plasma_energy_over_polarisations_eV": 1.96, "polarisation_of_plasmon_and_onset": "across c", "lowest_plasmon_eV": 12.58, "interband_onset_eV": null, "reflectance_percent": {"450 nm": 39, "550 nm": 46, "633 nm": 49, "650 nm": 51}, "permittivity_at_633_nm": {"ε1": -1.5, "ε2": 12}, "interband_ε2": {"0.5 eV": 62, "0.75 eV": 49, "1 eV": 27, "1.25 eV": 24, "1.5 eV": 19, "2 eV": 12, "3 eV": 9.5, "5 eV": 7.0}, "plasmonic_quality_−ε1/ε2_at_633_nm": 0.12, "colour_CIELAB": {"L*": 73, "a*": 0, "b*": 7, "C*": 7}, "sunlight_absorbed_by_an_opaque_piece_percent": 46, "daylight_through_a_10_nm_film_percent": 36, "width_of_hyperbolic_range_eV": 0.0, "absorption_of_a_small_sphere_in_water_um2_per_um3": {"400 to 700 nm": 20, "700 to 1350 nm": 7.4}, "mean_interband_ε2_from_800_to_2500_nm": 35}, "structure": {"cell": {"a": 4.577, "c": 10.872}, "sites": [["La", "2g", 0, 0.5, 0.2667], ["Sc", "1a", 0, 0, 0], ["Pd", "1c", 0.5, 0.5, 0.5], ["Pd", "1d", 0, 0, 0.5], ["Pd", "2g", 0, 0.5, 0.8665], ["Sn", "1b", 0.5, 0.5, 0], ["Sn", "2g", 0, 0.5, 0.6269]], "relaxed_in": "r²SCAN", "starting_structure": "a calculated one from the Alexandria database"}, "ground_state": {"method": "r²SCAN", "program": "dft", "energy_above_hull_meV_per_atom": 55, "magnetic_order": "none"}, "notes_on_the_results": {"notes": ["The free electrons' plasma energy is 3.01 eV (3.4 across c and 2.0 along c). The plasmon is given for light polarised across c, where the crystal conducts best. That polarisation's ε₁ first rises through zero at 1.58 eV, but with an ε₂ of 12 that is too damped to count as a plasmon. The lowest zero that is sharp, or has little loss, is the plasmon at 12.58 eV.", "Up to 8 eV, the mean ε₂ of the transitions between bands has a local peak of 12 at 3.7 eV. For light polarised across c, the ε₂ of the transitions between bands is already over 1 at 0.3 eV, the lowest energy that is looked at, so no onset is given. A clear window, in which it stays under 1 just above the plasmon, is looked for only where the plasmon lies under 5 eV.", "At 633 nm, by axis, ε is 1.5 + 12i across c and −7.4 + 11i along c. Depending on the polarisation, it reflects 44% across c and 61% along c, a contrast of 17 points.", "The absorption of a small sphere of it in water has no strong, clear peak between 0.5 and 5 eV, but rises to 69 μm² per μm³ by 5 eV. The sphere's plasmon needs ε₁ near −3.5 and a small ε₂.", "From 1.59 eV to 2.87 eV, ε₁ is negative for one polarisation and positive for another, and that is the widest of several such stretches. But to count as hyperbolic it has to be larger in size than ε₂ in both, and no such range is 0.05 eV wide. Within that stretch it comes nearest at 2.08 eV, where ε is 2.6 + 12i across c and −4.9 + 10i along c."]}, "run_times": {"this_property": ["r²SCAN single point with independent-particle optics (10 atoms, 256 k-points, 128-point k-mesh for the optics, 190 bands, k·p interpolation between the k-points): 2.4 min on 4 vCPUs (AMD EPYC)."]}}